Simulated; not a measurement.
{"layers_of": "Cp", "formula": "C5H5", "series": "Only the coverage changes.", "abbreviations": {"Cp": "cyclopentadienyl, C5H5"}, "face": "TiSi(210)", "about": "Part of a network of reactions for the thermal atomic layer deposition of TiSi on itself. The slab was cut from the crystal at rev-vdW-DF2's lattice (a = 6.520, b = 3.632, c = 4.994 Å), and is 8.2 Å thick, with its lowest 56% of atoms held and Si outermost. In rev-vdW-DF2 it had the lowest surface energy of 38 endings of 9 low-index faces that aren't polar, each in its smallest cell, at chemical potentials midway between those of the film's equilibria with its two neighbouring solids. In rev-vdW-DF2's tests of this slab with Cl, CO and an adatom, a finer k-mesh than the energies' moved an energy of adsorption by up to 0.005 eV (0.3%), a wider cell (where the site was the same) by 0.006 eV (0.4%), and more held layers by 0.03 eV (1.6%), where the percentages are of those energies' mean size.", "method": "Plane-wave PAW DFT in our DFT code. rev-vdW-DF2 made the structures and vibrations, from starts that learned potentials proposed, and r²SCAN+rVV10, optB88-vdW and RPBE are single points on those structures. optB88-vdW is close kin to rev-vdW-DF2, so their agreement shows little. RPBE has no dispersion, so it binds large fragments too weakly, to the slab and to each other. A star marks what is adsorbed. Energies are electronic, with no zero-point energy unless they say so. PET-MAD ran with D3 dispersion. The slab is Ti64Si64, with its lowest 72 atoms held, in a cell of 1.95 nm² by 27.5 Å, with a dipole correction. Its k-mesh is 2×2 shifted for structures and 2×2 shifted for energies, which are extrapolated from a Gaussian smearing of 0.2 eV. Each energy had a search for lower electronic states. rev-vdW-DF2's also tested for a magnet, and the other methods have spin only where it found one. Each layer is the lowest that was found with every copy whole and touching the slab, and with no atom of the slab over about 1.8 Å from its site. It has to repeat with the cell, so an order that doesn't fit is missed. Copies may not come within bonding distance, of about 1.25 single bonds, except by metal, Si or B atoms, or as bare P. Nothing here tests a layer against breaking up, or against a compound of the film. The cell holds only a few copies, and some counts can't pack evenly in it. So where the binding jumps, and by how much, depends on the cell as well as on the ligand. ", "known_errors": ["Against 9 binding energies of H, O and small molecules on Ru, Rh and Ir, derived from measurements, the mean absolute error was 0.33 eV (29% of the mean size) in rev-vdW-DF2, 0.49 (43%) in r²SCAN+rVV10, 0.33 (29%) in optB88-vdW and 0.29 (25%) in RPBE. In rev-vdW-DF2, all of them were too strong. RPBE's error is mostly that of NH₃ and two alkanes, which it binds too weakly or not at all. In rev-vdW-DF2, 7 differences between them of over 0.2 eV (0.61 on average) were 25% off, and 100% had the right sign. So rev-vdW-DF2 missed our pass mark (0.2 eV and 25%, with differences under 50% off and 85% right in sign). Trends between faces are barely tested. No measured case had a halogen, a precursor or a large ligand, or was on Mo or a compound.", "Against the 7 densest layers seen in vacuum on Ru and Rh, the mean absolute error was 0.10 of a layer (17% of the mean size) in rev-vdW-DF2, 0.14 (23%) in r²SCAN+rVV10, 0.10 (17%) in optB88-vdW and 0.08 (14%) in RPBE. Ours end where one more molecule binds by under 30 kT, partly at assumed temperatures, and Cl's and Br's were 56% and 31% too dense in rev-vdW-DF2, though slow sticking may limit the measured ones. Against 2 measured falls of binding with coverage on Ru, the mean absolute error was 0.18 eV (41% of the mean size) in rev-vdW-DF2, 0.15 (34%) in r²SCAN+rVV10, 0.18 (40%) in optB88-vdW and 0.07 (16%) in RPBE. So rev-vdW-DF2 met our pass mark (20% in the layers, and 0.2 eV and 50% in the falls). No measured case was of a large ligand, or on Mo or a compound.", "For 42 random fragments and faces, a search twice as long from another seed differed by 0.010 eV a copy on average over 216 counts (4% of their mean change with coverage), and 0.24 at worst, where no atom of the slab had moved by over 0.8 Å. Where one had, it was 0.037 eV a copy on average over 69 counts (11% of their mean change with coverage), and 0.23 at worst.", "In 54 random cases with no spin in the narrower cells, VASP's r²SCAN+rVV10 gave the changes in a copy's mean energy with coverage within 0.011 eV of this program's on average (2.4% of their mean size), and 0.05 eV at worst."], "search": "At each count the learned potential PET-MAD began 48 to 96 relaxations, of ordered and random arrangements and of changes to the lowest. Another learned potential also ranked the lowest, with short anneals. DFT relaxed up to 4 of each count, and a lower one may exist.", "reaction": "5 CH4(g) → (Cp)* + 7.5 H2(g)", "how_to_read": "A further copy's energy is the mean for those added since the row before. Structures have z from the clean slab's highest atom, and leave out H. Distances between copies leave out H.", "clean_face_in_rev-vdW-DF2": {"sides_Å": [[13.97, 0.0], [-0.32, 13.96]], "repeats_of_its_smallest_cell": 4, "work_function_eV": 4.58, "highest_atoms_Å": "Si 11.43 12.66 -0.66; Si 8.18 2.19 -0.66; Si 1.04 9.17 -0.65; Si 4.61 5.68 -0.65; Si 7.20 9.98 -0.66; Si 3.63 13.47 -0.66; Si 10.77 6.49 -0.66; Si 0.38 3.00 -0.66; Ti 8.98 11.83 -0.83; Ti 5.73 1.36 -0.83; Ti 12.56 8.34 -0.83; Ti 2.16 4.85 -0.83; Ti 6.42 7.51 -0.83; Ti 2.85 11.00 -0.83; Ti 10.00 4.02 -0.83; Ti 13.57 0.53 -0.83; Ti 10.43 0.82 -0.41; Ti 6.85 4.31 -0.41; Ti 13.68 11.29 -0.41; Ti 3.28 7.80 -0.41; Ti 5.78 12.19 -0.41; Ti 2.53 1.72 -0.41; Ti 9.35 8.70 -0.41; Ti 12.92 5.21 -0.41; Si 7.63 13.87 0.00; Si 4.39 3.40 0.00; Si 11.21 10.38 0.00; Si 0.81 6.89 0.00; Si 4.93 9.70 0.00; Si 1.35 13.19 0.00; Si 8.50 6.21 0.00; Si 12.07 2.72 0.00"}, "layers": [{"copies": 1, "per_nm²": 0.5, "each_further_copy_eV": {"rev-vdW-DF2": 4.59, "r²SCAN+rVV10": 5.38, "optB88-vdW": 4.54, "RPBE": 6.1, "range": "1.56 eV, 30% of their mean size (0.84 eV without RPBE)", "signs": "agree"}, "in_rev-vdW-DF2": {"copies_by_their_bonds": {"C to 1 Ti (×5)": 1}, "bonds_to_the_slab_Å": {"C–Ti": "2.38 to 2.42"}, "mean_bader_charge_e": -0.44, "work_function_eV": 4.38, "largest_move_of_a_slab_atom_Å": 0.68, "structure_Å": "C 6.75 5.27 2.42; C 8.03 4.65 2.35; C 7.83 3.25 2.24; C 6.44 2.99 2.26; C 5.77 4.25 2.38"}}, {"copies": 2, "per_nm²": 1.0, "each_further_copy_eV": {"rev-vdW-DF2": 4.59, "r²SCAN+rVV10": 5.37, "optB88-vdW": 4.54, "RPBE": 6.1, "range": "1.56 eV, 30% of their mean size (0.83 eV without RPBE)", "signs": "agree"}, "mean_of_all_copies_eV": {"rev-vdW-DF2": 4.59, "r²SCAN+rVV10": 5.37, "optB88-vdW": 4.54, "RPBE": 6.1}, "in_rev-vdW-DF2": {"copies_by_their_bonds": {"C to 1 Ti (×5)": 2}, "bonds_to_the_slab_Å": {"C–Ti": "2.38 to 2.43"}, "to_the_nearest_other_copy_Å": "7.45", "mean_bader_charge_e": -0.46, "work_function_eV": 4.22, "largest_move_of_a_slab_atom_Å": 0.69, "structure_Å": "C 6.66 5.25 2.43; C 7.98 4.71 2.36; C 7.87 3.30 2.24; C 6.49 2.96 2.25; C 5.74 4.17 2.38; C -0.41 12.25 2.42; C 0.87 11.63 2.35; C 0.68 10.23 2.24; C -0.71 9.97 2.26; C -1.39 11.22 2.38"}}, {"copies": 3, "per_nm²": 1.5, "each_further_copy_eV": {"rev-vdW-DF2": 4.66, "r²SCAN+rVV10": 5.44, "optB88-vdW": 4.58, "RPBE": 6.31, "range": "1.73 eV, 33% of their mean size (0.86 eV without RPBE)", "signs": "agree"}, "mean_of_all_copies_eV": {"rev-vdW-DF2": 4.61, "r²SCAN+rVV10": 5.4, "optB88-vdW": 4.56, "RPBE": 6.17}, "in_rev-vdW-DF2": {"copies_by_their_bonds": {"C to 1 Ti (×5)": 3}, "bonds_to_the_slab_Å": {"C–Ti": "2.38 to 2.43"}, "to_the_nearest_other_copy_Å": "3.73 to 3.75", "mean_bader_charge_e": -0.48, "work_function_eV": 4.13, "largest_move_of_a_slab_atom_Å": 0.69, "structure_Å": "C 6.54 5.24 2.44; C 7.89 4.80 2.39; C 7.89 3.39 2.27; C 6.55 2.94 2.25; C 5.71 4.09 2.37; C -0.30 12.28 2.41; C 0.91 11.54 2.33; C 0.58 10.17 2.26; C -0.83 10.05 2.29; C -1.38 11.36 2.39; C 13.92 5.04 2.42; C 13.32 6.33 2.37; C 11.91 6.17 2.27; C 11.64 4.78 2.27; C 12.88 4.08 2.37"}}, {"copies": 4, "per_nm²": 2.1, "each_further_copy_eV": {"rev-vdW-DF2": 4.69, "r²SCAN+rVV10": 5.49, "optB88-vdW": 4.62, "RPBE": 6.34, "range": "1.72 eV, 33% of their mean size (0.87 eV without RPBE)", "signs": "agree"}, "mean_of_all_copies_eV": {"rev-vdW-DF2": 4.63, "r²SCAN+rVV10": 5.42, "optB88-vdW": 4.57, "RPBE": 6.21}, "in_rev-vdW-DF2": {"copies_by_their_bonds": {"C to 1 Ti (×5)": 4}, "bonds_to_the_slab_Å": {"C–Ti": "2.38 to 2.43"}, "to_the_nearest_other_copy_Å": "3.75", "mean_bader_charge_e": -0.49, "work_function_eV": 4.06, "largest_move_of_a_slab_atom_Å": 0.69, "structure_Å": "C -0.75 10.03 2.28; C -1.46 11.26 2.36; C -0.52 12.31 2.41; C 0.78 11.74 2.38; C 0.64 10.33 2.30; C 6.40 3.05 2.28; C 5.68 4.28 2.36; C 6.62 5.33 2.41; C 7.92 4.76 2.38; C 7.78 3.35 2.30; C 4.52 11.70 2.28; C 5.77 11.01 2.36; C 6.80 11.98 2.41; C 6.20 13.26 2.38; C 4.79 13.09 2.29; C 11.67 4.72 2.28; C 12.91 4.03 2.36; C 13.94 5.00 2.41; C 13.34 6.28 2.38; C 11.93 6.11 2.29"}}, {"copies": 5, "per_nm²": 2.6, "each_further_copy_eV": {"rev-vdW-DF2": 5.31, "r²SCAN+rVV10": 6.02, "optB88-vdW": 5.23, "RPBE": 7.4, "range": "2.17 eV, 36% of their mean size (0.79 eV without RPBE)", "signs": "agree"}, "mean_of_all_copies_eV": {"rev-vdW-DF2": 4.77, "r²SCAN+rVV10": 5.54, "optB88-vdW": 4.7, "RPBE": 6.45}, "in_rev-vdW-DF2": {"copies_by_their_bonds": {"C to 1 Ti (×5)": 5}, "bonds_to_the_slab_Å": {"C–Ti": "2.35 to 2.45"}, "to_the_nearest_other_copy_Å": "3.15 to 3.31", "mean_bader_charge_e": -0.5, "work_function_eV": 3.99, "largest_move_of_a_slab_atom_Å": 0.79, "structure_Å": "C 7.91 9.23 2.18; C 8.07 7.84 2.23; C 9.45 7.56 2.42; C 10.14 8.80 2.47; C 9.18 9.84 2.32; C 6.41 11.97 2.61; C 6.06 13.33 2.44; C 4.67 13.40 2.16; C 4.16 12.07 2.16; C 5.23 11.19 2.45; C 14.11 4.55 2.38; C 13.83 5.94 2.45; C 12.43 6.12 2.45; C 11.82 4.83 2.40; C 12.87 3.87 2.37; C -0.73 12.24 2.35; C 0.64 11.92 2.35; C 0.78 10.52 2.22; C -0.53 9.96 2.16; C -1.46 11.03 2.25; C 7.71 3.17 2.29; C 6.37 2.71 2.20; C 5.51 3.83 2.39; C 6.31 4.97 2.57; C 7.67 4.57 2.53"}}, {"copies": 6, "per_nm²": 3.1, "mean_of_all_copies_eV": {"rev-vdW-DF2": 4.87, "r²SCAN+rVV10": 5.64, "optB88-vdW": 4.81, "RPBE": 6.64}, "in_rev-vdW-DF2": {"copies_by_their_bonds": {"C to 1 Ti (×5)": 6}, "bonds_to_the_slab_Å": {"C–Ti": "2.32 to 2.49"}, "to_the_nearest_other_copy_Å": "3.13 to 3.36", "mean_bader_charge_e": -0.52, "work_function_eV": 3.96, "largest_move_of_a_slab_atom_Å": 0.84, "structure_Å": "C 7.79 9.17 2.13; C 7.95 7.77 2.17; C 9.33 7.50 2.39; C 10.01 8.74 2.47; C 9.06 9.78 2.31; C 6.38 11.92 2.58; C 6.06 13.29 2.45; C 4.67 13.40 2.16; C 4.13 12.08 2.12; C 5.19 11.17 2.40; C 13.73 4.29 2.52; C 13.50 5.69 2.60; C 12.12 5.93 2.47; C 11.47 4.67 2.32; C 12.47 3.66 2.37; C -0.99 12.44 2.29; C 0.40 12.17 2.40; C 0.58 10.76 2.38; C -0.70 10.15 2.29; C -1.67 11.19 2.25; C 7.89 2.94 2.19; C 6.54 2.51 2.10; C 5.71 3.60 2.49; C 6.54 4.70 2.78; C 7.88 4.29 2.60; C 4.38 7.76 2.35; C 3.95 6.43 2.15; C 2.55 6.40 2.13; C 2.09 7.74 2.32; C 3.23 8.57 2.46"}}, {"copies": 7, "per_nm²": 3.6, "mean_of_all_copies_eV": {"rev-vdW-DF2": 5.01, "r²SCAN+rVV10": 5.77, "optB88-vdW": 4.94, "RPBE": 6.79}, "in_rev-vdW-DF2": {"copies_by_their_bonds": {"C to 1 Ti (×5)": 6, "C to 1 Ti; H to 1 Ti": 1}, "bonds_to_the_slab_Å": {"C–Ti": "2.28 to 2.49", "H–Ti": "2.10"}, "to_the_nearest_other_copy_Å": "3.14 to 3.33", "mean_bader_charge_e": -0.52, "work_function_eV": 4.22, "largest_move_of_a_slab_atom_Å": 0.86, "structure_Å": "C 2.89 5.89 1.92; C 2.16 7.05 2.34; C 3.09 8.07 2.63; C 4.39 7.54 2.43; C 4.27 6.20 2.02; C 3.28 1.27 2.46; C 2.93 2.63 2.40; C 1.53 2.72 2.19; C 1.00 1.40 2.13; C 2.09 0.51 2.30; C 6.29 3.15 2.74; C 5.92 3.71 3.94; C 6.59 4.97 4.08; C 7.38 5.18 2.96; C 7.16 4.08 2.05; C 12.47 11.23 2.59; C 13.66 11.98 2.66; C 14.75 11.08 2.48; C 14.21 9.78 2.30; C 12.80 9.88 2.36; C 12.59 4.24 2.58; C 11.28 4.73 2.29; C 11.36 6.14 2.21; C 12.70 6.52 2.42; C 13.46 5.35 2.65; C 5.98 10.69 2.27; C 4.58 10.96 2.20; C 4.40 12.35 2.33; C 5.67 12.95 2.49; C 6.64 11.92 2.45; C 9.64 1.57 2.38; C 11.04 1.37 2.39; C 11.29 0.00 2.17; C 10.04 -0.67 2.04; C 9.03 0.32 2.17"}}, {"copies": 8, "per_nm²": 4.1, "mean_of_all_copies_eV": {"rev-vdW-DF2": 5.16, "r²SCAN+rVV10": 5.91, "optB88-vdW": 5.08, "RPBE": 7.01}, "in_rev-vdW-DF2": {"copies_by_their_bonds": {"C to 1 Ti (×5)": 7, "C to 1 Ti; H to 1 Ti": 1}, "bonds_to_the_slab_Å": {"C–Ti": "2.26 to 2.58", "H–Ti": "2.10"}, "to_the_nearest_other_copy_Å": "2.94 to 3.22", "mean_bader_charge_e": -0.53, "work_function_eV": 4.14, "largest_move_of_a_slab_atom_Å": 0.98, "structure_Å": "C 10.09 1.74 2.40; C 11.22 0.88 2.43; C 10.76 -0.45 2.29; C 9.35 -0.42 2.18; C 8.94 0.94 2.25; C -0.60 12.10 2.50; C -1.42 10.95 2.39; C -0.58 9.82 2.22; C 0.76 10.28 2.24; C 0.74 11.68 2.43; C 6.14 2.94 2.66; C 5.86 3.39 3.94; C 6.72 4.50 4.22; C 7.51 4.73 3.11; C 7.13 3.81 2.06; C 13.46 4.81 2.71; C 13.25 6.17 2.43; C 11.91 6.34 2.03; C 11.28 5.06 2.04; C 12.26 4.12 2.44; C 9.35 7.68 2.67; C 8.00 7.97 2.38; C 7.89 9.37 2.22; C 9.17 9.95 2.40; C 10.08 8.89 2.67; C 3.07 1.70 2.55; C 3.06 3.02 2.07; C 1.76 3.31 1.58; C 0.94 2.16 1.83; C 1.77 1.17 2.40; C 4.31 6.30 2.35; C 2.91 6.20 2.55; C 2.40 7.50 2.79; C 3.48 8.40 2.73; C 4.66 7.66 2.46; C 5.47 13.21 2.41; C 6.10 11.96 2.62; C 5.16 10.95 2.31; C 3.96 11.57 1.88; C 4.15 12.96 1.98"}}, {"copies": 9, "per_nm²": 4.6, "mean_of_all_copies_eV": {"rev-vdW-DF2": 5.67, "r²SCAN+rVV10": 6.45, "optB88-vdW": 5.59, "RPBE": 7.47}, "in_rev-vdW-DF2": {"copies_by_their_bonds": {"C to 1 Ti (×5)": 4, "C to 1 Ti": 2, "C to 1 Ti (×2); H to 1 Ti (×2)": 1, "C to 1 Si": 1, "C to 1 Si; C to 1 Ti (×3)": 1}, "bonds_to_the_slab_Å": {"C–Si": "1.96 to 2.08", "C–Ti": "2.29 to 2.60", "H–Ti": "1.99 to 2.02"}, "to_the_nearest_other_copy_Å": "3.01 to 3.18", "mean_bader_charge_e": -0.55, "work_function_eV": 4.44, "largest_move_of_a_slab_atom_Å": 0.79, "structure_Å": "C 6.08 12.84 2.44; C 4.72 13.07 2.12; C 4.05 11.82 2.05; C 5.02 10.82 2.31; C 6.27 11.44 2.54; C 2.39 6.07 2.04; C 1.81 7.35 2.27; C 2.86 8.26 2.53; C 4.07 7.53 2.53; C 3.79 6.18 2.23; C 13.03 5.01 2.33; C 12.80 4.07 3.39; C 11.61 4.40 4.02; C 11.08 5.55 3.39; C 11.96 5.94 2.36; C 0.36 11.56 4.38; C 0.71 10.46 3.59; C 0.32 10.73 2.25; C -0.31 12.03 2.26; C -0.26 12.53 3.57; C 11.12 8.93 4.37; C 11.74 9.22 3.18; C 11.12 10.44 2.58; C 10.04 10.77 3.55; C 10.08 9.90 4.60; C 6.15 3.69 4.37; C 6.83 4.44 3.43; C 6.88 3.71 2.17; C 6.25 2.43 2.48; C 5.80 2.44 3.79; C 0.84 1.19 1.84; C 1.10 2.58 1.94; C 2.44 2.75 2.34; C 3.01 1.48 2.50; C 2.04 0.50 2.20; C 8.50 6.51 1.76; C 9.28 7.74 1.88; C 8.42 8.82 1.83; C 7.08 8.34 1.69; C 7.08 6.95 1.69; C 11.35 1.26 2.33; C 11.06 -0.12 2.26; C 9.65 -0.27 2.12; C 9.08 1.04 2.11; C 10.13 1.98 2.22"}}], "denser_layers": "The search stopped once further copies bound over 3.5 eV more weakly than a lone one on PET-MAD. Beyond 8 in the cell further copies bind over 3.5 eV more weakly than a lone one in rev-vdW-DF2, so those rows are forced packings. A real layer may saturate well before that, or take up more by rebuilding the face further.", "whether_the_methods_agree_on_further_copies": {"margin_eV": 0.05, "on_each_member's_sign": {"agree": 5, "disagree": 0}, "on_each_pair's_order": {"agree": 6, "disagree": 0, "too_close_to_tell": 4}}, "doubts": ["Some of these results are doubtful; see the notes after them."], "notes_on_the_results": {"doubts": ["With 6, 7, 8 in the cell, atoms of the slab move by up to 1.0 Å, which the listed structures don't show. So those energies include a lifting of atoms or a rebuilding of the face, which wasn't searched for itself. They can lie several eV a cell above the lowest, so no further copy's energy is listed between such a row and the next."]}, "run_times": ["a search for a fragment's layers with the learned potential PET-MAD (228 atoms): 8,827 s on 16 vCPUs (Intel Xeon).", "anneals by molecular dynamics, and relaxations with a learned potential, and not DFT, 9 runs (138 to 218 atoms): 33 to 65 s each on one shared H100.", "relaxations with a learned potential, and not DFT, 9 runs (138 to 218 atoms): 1 to 3 s each on one shared H100.", "rev-vdW-DF2 relaxation of a slab in our DFT code, 36 runs (128 to 218 atoms): 98 to 1,981 s each on 16 vCPUs (AMD EPYC, Intel Xeon).", "rev-vdW-DF2 single point on a slab in our DFT code, with a search for lower electronic states, 11 runs (128 to 218 atoms): 168 to 1,751 s each on 16 vCPUs (AMD EPYC, Intel Xeon).", "r²SCAN+rVV10 single point on a slab in our DFT code, with a search for lower electronic states, 10 runs (128 to 218 atoms): 224 to 811 s each on 16 vCPUs (AMD EPYC, Intel Xeon).", "optB88-vdW single point on a slab in our DFT code, with a search for lower electronic states, 10 runs (128 to 218 atoms): 72 to 339 s each on 16 vCPUs (AMD EPYC, Intel Xeon).", "RPBE single point on a slab in our DFT code, with a search for lower electronic states, 10 runs (128 to 218 atoms): 49 to 424 s each on 16 vCPUs (AMD EPYC, Intel Xeon)."]}